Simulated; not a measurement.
{"formula": "SrMnGe2O6", "space_group": "C2/c", "property": "band gap", "method": {"name": "HSE06, without phonons or spin–orbit coupling", "program": "dft", "known_error": "In our tests on eight chalcogenides of divalent manganese, HSE06 missed the measured gap by 0.3 eV on average, and was about 1 eV too narrow in the one oxide."}, "notes": ["Whether the gap is direct is judged in the zone of the magnetic cell, which is twice as large as the crystal's primitive cell and folds its bands.", "Excitations within a partly filled d shell can absorb light far below this gap.", "The remaining notes are on the crystal's structure and ground state.", "r²SCAN+U can choose the wrong magnetic order, or give one to a crystal that really has none."], "values": {"band_gap_eV": 2.95, "gap_type": "indirect, but nearly direct", "least_direct_gap_eV": 2.96, "sizes_of_the_largest_moments_within_atomic_spheres_μB": {"Mn": 4.26}}, "measured": ["Measured: band gap 3.39 eV (powder, diffuse reflectance)."], "structure": {"cell": {"a": 10.395, "b": 9.42, "c": 5.529, "beta": 104.74}, "sites": [["Sr", "4e", 0, 0.1914, 0.25], ["Mn", "4e", 0, 0.5936, 0.25], ["Ge", "8f", 0.2178, 0.0953, 0.7812], ["O", "8f", 0.1108, 0.413, 0.1392], ["O", "8f", 0.142, 0.2544, 0.6823], ["O", "8f", 0.1465, 0.0219, 0.0181]], "relaxed_in": "r²SCAN+U (U = 1.7 eV on Mn)", "starting_structure": "a calculated one from the Materials Project"}, "ground_state": {"method": "r²SCAN+U", "program": "dft", "energy_above_hull_meV_per_atom": 0, "band_gap_eV": 1.97, "magnetic_order": "antiferromagnetic"}, "run_times": {"this_property": ["HSE06 single point with band energies (40 atoms, 16 k-points, bands at 4 k-points, spin-polarised): 73 s on 32 vCPUs (AMD EPYC)."]}}